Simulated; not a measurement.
{"formula": "Zr2IrGa3", "space_group": "P6_3/mmc", "property": "relaxed structure and formation energy", "method": {"name": "r²SCAN", "program": "dft", "known_error": "On alloys and other crystals with few anions or none in our tests, it missed measured formation enthalpies by 0.05 eV per atom and volumes by 1.5% on average. Its competing phases and elements may have used any of our builds. Put on one zero, their energies agreed within 0.13 meV per atom in nine of ten, but about one magnetic run in fifty ended in another state."}, "notes": ["A learned potential took the relaxation's first steps, and DFT finished it. No distortion of lower symmetry was looked for, except any that an order of spins or orbitals brings, so the crystal may be unstable against one.", "The values with spin–orbit coupling rest on a further run, with no atom moved and the spins started along c. All the others leave it out.", "The hull is built from a list of measured and predicted phases of these elements, in the same method. Most of those were relaxed by a learned potential and then loosely by DFT, which in a few left the potential's cell as it was.", "In our tests the cohesive energies of 22 transition metals missed by 0.4 eV per atom on average, and a compound carries its elements' errors in proportion.", "The states at the Fermi level are averaged over about 0.1 eV.", "The formation energy is relative to ω-Zr (lower in r²SCAN than its usual form), fcc Ir and α-Ga.", "Our list of phases has no other structure of this formula, so none was compared."], "caution": "Some of these results are doubtful; see the notes after them.", "values": {"formation_energy_eV_per_atom": -0.734, "energy_above_hull_meV_per_atom": 56, "cohesive_energy_eV_per_atom": 5.24, "band_gap_eV": 0.0, "states_at_fermi_level_per_eV_per_atom": 0.59, "unenhanced_sommerfeld_coefficient_mJ_per_K2_per_mol_of_atoms": 1.4, "density_g_per_cm3": 9.67, "volume_Å3_per_atom": 16.71, "magnetic_order": "ferromagnetic", "kind_of_order_is_decided_in_this_method": true, "net_moment_μB_per_formula_unit": 1.47, "formation_energy_with_spin_orbit_eV_per_atom": -0.733, "band_gap_with_spin_orbit_eV": 0.0, "states_at_fermi_level_with_spin_orbit_per_eV_per_atom": 0.63, "dimensions_of_bonding": 3, "is_polar": false, "nearest_neighbours_Å": {"Ga–Ga": 2.58, "Ir–Ga": 2.6, "Zr–Ga": 3.01}, "neighbours": {"Zr": "9 Ga (3 at 3.01 and 6 at 3.06 Å), 3 Ir at 3.08 Å and 4 Zr (1 at 3.14 and 3 at 3.21 Å)", "Ir": "6 Ga at 2.60 Å and 6 Zr at 3.08 Å [icosahedron]", "Ga": "4 Ga (2 at 2.58 and 2 at 2.68 Å), 2 Ir at 2.60 Å and 6 Zr (2 at 3.01 and 4 at 3.06 Å) [icosahedron]"}, "lowest_mixture_of_other_formulas": [{"formula": "Zr3IrGa5", "space_group": "P-62m", "share_of_atoms": 0.75, "formation_energy_eV_per_atom": -0.742, "structure_is_by_analogy": true}, {"formula": "ZrIrGa", "space_group": "P-62m", "share_of_atoms": 0.25, "formation_energy_eV_per_atom": -0.932, "structure_is_by_analogy": true}], "energy_above_that_mixture_meV_per_atom": 56}, "structure": {"cell": {"a": 5.259, "c": 8.375}, "sites": [["Zr", "4f", "1/3", "2/3", 0.0627], ["Ir", "2a", 0, 0, 0], ["Ga", "6h", 0.8303, 0.6606, 0.25]], "relaxed_in": "r²SCAN", "before_relaxation": {"source": "a calculated one from the Alexandria database", "space_group": "P6_3/mmc", "cell": {"a": 5.294, "c": 8.409}, "sites": [["Zr", "4f", "1/3", "2/3", 0.0656], ["Ir", "2a", 0, 0, 0], ["Ga", "6h", 0.8302, 0.6604, 0.25]]}}, "notes_on_the_results": {"notes": ["DFT often gives a metal weak moments that the real one lacks, so this one's may not be real."]}, "run_times": {"relaxation_and_ground_state": ["The learned potential PET-MAD, first guess at the structure, which DFT may not use (12 atoms): 13 s on 4 vCPUs (AMD EPYC).", "r²SCAN single point, 7 runs (12 atoms): from 11 s (245 k-points, light settings) to 45 s (245 k-points, spin-polarised, light settings) on 4 vCPUs (Intel Xeon), summing to 2.9 min.", "r²SCAN single point, 5 runs (spin-polarised): from 15 s (24 atoms, 120 k-points, light settings) to 28 s (12 atoms, 600 k-points) on 16 vCPUs (Intel Xeon), summing to 1.9 min.", "r²SCAN relaxation, 2 runs (12 atoms, 245 k-points, 5 steps): 9 s and 23 s (spin-polarised) on 16 vCPUs (Intel Xeon).", "r²SCAN single point, 3 runs (12 atoms, 245 k-points, spin-polarised, light settings): 87 s to 2.6 min each on 4 vCPUs (Intel Xeon), summing to 6.3 min.", "r²SCAN single point with band energies (12 atoms, 600 k-points, bands at 125 k-points, spin-polarised): 17 s on 16 vCPUs (AMD EPYC).", "r²SCAN single point with density of states (12 atoms, 144 k-points, 1,152-point k-mesh for the density of states, spin-polarised): 18 s on 16 vCPUs (Intel Xeon).", "r²SCAN+SOC single point with density of states (12 atoms, 144 k-points, 1,152-point k-mesh for the density of states): 60 s on 16 vCPUs (Intel Xeon).", "Together these used 1.7 vCPU-hours."]}}